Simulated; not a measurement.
{"series": "H as an interstitial at the interfaces of TiSi2 (C54)", "what_changes": "the other material or the faces that meet", "about": "These values are gathered from the members' own records, and the series may have further members that aren't given here. A pair of members is compared in the methods that have both. The methods disagree on it if two put it in opposite orders, each by more than any stated margin, and it's otherwise too close to tell if one is within that margin. Signs are counted likewise. A percentage is null where the mean size is within the margin. Agreement between methods doesn't show that they're right.", "quantities": [{"quantity": "segregation energy, in eV: the guest's lowest form at the interface less its lowest in the bulk, so negative where it's bound", "methods_and_checks": [{"for": ["coincidence interface of C54 TiSi2(001) with two sheets of graphene"], "about": "r²SCAN+rVV10 relaxations, from a learned potential's search, with the other methods as single points on those structures, scaled to their own lattices. They're at 0 K, with one guest in a small periodic cell. A guest is kept to its named sort of site, in the bulk too, though it may prefer another. In our tests on 6 cases at interfaces, twice the area moved the lowest segregation energy by 0.04 eV on average (8% of the mean size, and at most 0.11 eV), and the change in the work of separation by 0.07 eV on average (8% of the mean size, and at most 0.18 eV). Harder searches on other potentials found a form over 0.05 eV lower, in the bulk or at the interface, in none of 20 random cases, and on the faces in 4 of 20. None of those tests had a compound wire or SiO2. An added guest in a conducting compound has many forms. Too few measurements could be compared to pass or fail our segregation energies at interfaces. Against the only one, a loosely measured enthalpy at Al's interface with Al₂O₃, r²SCAN bound the guest too weakly, by 57% of the measured size."}, {"for": ["coincidence interface of C54 TiSi2(001) with Si-terminated 3C-SiC(111)", "metastable form of the coincidence interface of C54 TiSi2(001) with N-terminated wurtzite AlN(000-1)", "coincidence interface of C54 TiSi2(001) with N-terminated wurtzite AlN(000-1)", "metastable form of the coincidence interface of C54 TiSi2(001) with N-terminated TiN(111)", "coincidence interface of C54 TiSi2(001) with Ti-terminated TiN(111)", "coincidence interface of C54 TiSi2(001) with bcc Ta(110)", "coincidence interface of C54 TiSi2(001) with Ta-terminated WC-type TaN(0001)", "coincidence interface of C54 TiSi2(001) with N-terminated TiN(111)", "coincidence interface of C54 TiSi2(001) with Ru(0001)", "coherent interface of C54 TiSi2(001) with O-terminated α-quartz SiO2(0001)"], "about": "r²SCAN relaxations, from a learned potential's search, with the other methods as single points on those structures, scaled to their own lattices. They're at 0 K, with one guest in a small periodic cell. A guest is kept to its named sort of site, in the bulk too, though it may prefer another. In our tests on 6 cases at interfaces, twice the area moved the lowest segregation energy by 0.04 eV on average (8% of the mean size, and at most 0.11 eV), and the change in the work of separation by 0.07 eV on average (8% of the mean size, and at most 0.18 eV). Harder searches on other potentials found a form over 0.05 eV lower, in the bulk or at the interface, in none of 20 random cases, and on the faces in 4 of 20. None of those tests had a compound wire or SiO2. An added guest in a conducting compound has many forms. Too few measurements could be compared to pass or fail our segregation energies at interfaces. Against the only one, a loosely measured enthalpy at Al's interface with Al₂O₃, r²SCAN bound the guest too weakly, by 57% of the measured size."}, {"for": ["coincidence interface of C54 TiSi2(001) with hcp Co(0001)"], "about": "A guest is kept to its named sort of site, in the bulk too, though it may prefer another. In our tests on 6 cases at interfaces, twice the area moved the lowest segregation energy by 0.04 eV on average (8% of the mean size, and at most 0.11 eV), and the change in the work of separation by 0.07 eV on average (8% of the mean size, and at most 0.18 eV). Harder searches on other potentials found a form over 0.05 eV lower, in the bulk or at the interface, in none of 20 random cases, and on the faces in 4 of 20. None of those tests had a compound wire or SiO2. An added guest in a conducting compound has many forms. Too few measurements could be compared to pass or fail our segregation energies at interfaces. Against the only one, a loosely measured enthalpy at Al's interface with Al₂O₃, r²SCAN bound the guest too weakly, by 57% of the measured size."}], "members": [{"member": "coincidence interface of C54 TiSi2(001) with two sheets of graphene", "r²SCAN+rVV10": -0.75, "rev-vdW-DF2": -0.67, "RPBE+D4": -0.59}, {"member": "coincidence interface of C54 TiSi2(001) with Si-terminated 3C-SiC(111)", "r²SCAN": -0.29, "PBEsol": -0.29, "RPBE": -0.3}, {"member": "metastable form of the coincidence interface of C54 TiSi2(001) with N-terminated wurtzite AlN(000-1)", "note": "The clean interface is only metastable. ", "r²SCAN": -0.91, "PBEsol": -0.79, "RPBE": -0.84}, {"member": "coincidence interface of C54 TiSi2(001) with N-terminated wurtzite AlN(000-1)", "r²SCAN": -0.73, "PBEsol": -0.71, "RPBE": -0.7}, {"member": "metastable form of the coincidence interface of C54 TiSi2(001) with N-terminated TiN(111)", "note": "The clean interface is only metastable. ", "r²SCAN": -0.71, "PBEsol": -0.65, "RPBE": -0.65}, {"member": "coincidence interface of C54 TiSi2(001) with Ti-terminated TiN(111)", "note": "In r²SCAN, at the interface, the final single point has forces of up to 0.46 eV/Å, so the form may lie somewhat lower. In r²SCAN, PBEsol and RPBE, at the interface, the cell without the guest is magnetic, which may be an artefact.", "r²SCAN": -1.1, "PBEsol": -0.97, "RPBE": -0.99}, {"member": "coincidence interface of C54 TiSi2(001) with bcc Ta(110)", "note": "In its lowest form at the interface the guest has slipped into or just under the first layer of the Ta, and deeper places there may be lower still.", "r²SCAN": -0.99, "PBEsol": -0.86, "RPBE": -0.89}, {"member": "coincidence interface of C54 TiSi2(001) with Ta-terminated WC-type TaN(0001)", "note": "In r²SCAN, at the interface, the cell without the guest is magnetic, which may be an artefact.", "PBEsol": -0.64, "RPBE": -0.64}, {"member": "coincidence interface of C54 TiSi2(001) with N-terminated TiN(111)", "r²SCAN": -0.42, "PBEsol": -0.37, "RPBE": -0.42}, {"member": "coincidence interface of C54 TiSi2(001) with hcp Co(0001)"}, {"member": "coincidence interface of C54 TiSi2(001) with Ru(0001)", "r²SCAN": -0.1, "PBEsol": -0.09, "RPBE": -0.11}, {"member": "coherent interface of C54 TiSi2(001) with O-terminated α-quartz SiO2(0001)", "r²SCAN": -0.58, "PBEsol": -0.37, "RPBE": -0.53}]}, {"quantity": "change in the ideal work of separation, in eV for each guest, when the interface is parted into two free faces, with the guest on the face of the wire", "methods_and_checks": [{"for": ["coincidence interface of C54 TiSi2(001) with two sheets of graphene"], "about": "r²SCAN+rVV10 relaxations, from a learned potential's search, with the other methods as single points on those structures, scaled to their own lattices. They're at 0 K, with one guest in a small periodic cell. A guest is kept to its named sort of site, in the bulk too, though it may prefer another. In our tests on 6 cases at interfaces, twice the area moved the lowest segregation energy by 0.04 eV on average (8% of the mean size, and at most 0.11 eV), and the change in the work of separation by 0.07 eV on average (8% of the mean size, and at most 0.18 eV). Harder searches on other potentials found a form over 0.05 eV lower, in the bulk or at the interface, in none of 20 random cases, and on the faces in 4 of 20. None of those tests had a compound wire or SiO2. An added guest in a conducting compound has many forms. This sort missed its lab check, of the sign of a guest's effect on adhesion. With the guest in the lowest form that counted on either face, r²SCAN (in some cases r²SCAN+rVV10) had the right sign in 12 of 13 cases where it lowers a measured adhesion, and in 6 of 11 where it raises one (3 of 11 before we found values on oxides' faces unsound, and stopped counting them). With the guest kept on the wire's face those were 9 of 13 and 9 of 11. Most of the measurements are loose, and a bare face can be far more reactive than a real one."}, {"for": ["coincidence interface of C54 TiSi2(001) with Si-terminated 3C-SiC(111)", "metastable form of the coincidence interface of C54 TiSi2(001) with N-terminated wurtzite AlN(000-1)", "coincidence interface of C54 TiSi2(001) with N-terminated wurtzite AlN(000-1)", "metastable form of the coincidence interface of C54 TiSi2(001) with N-terminated TiN(111)", "coincidence interface of C54 TiSi2(001) with Ti-terminated TiN(111)", "coincidence interface of C54 TiSi2(001) with bcc Ta(110)", "coincidence interface of C54 TiSi2(001) with Ta-terminated WC-type TaN(0001)", "coincidence interface of C54 TiSi2(001) with N-terminated TiN(111)", "coincidence interface of C54 TiSi2(001) with Ru(0001)", "coherent interface of C54 TiSi2(001) with O-terminated α-quartz SiO2(0001)"], "about": "r²SCAN relaxations, from a learned potential's search, with the other methods as single points on those structures, scaled to their own lattices. They're at 0 K, with one guest in a small periodic cell. A guest is kept to its named sort of site, in the bulk too, though it may prefer another. In our tests on 6 cases at interfaces, twice the area moved the lowest segregation energy by 0.04 eV on average (8% of the mean size, and at most 0.11 eV), and the change in the work of separation by 0.07 eV on average (8% of the mean size, and at most 0.18 eV). Harder searches on other potentials found a form over 0.05 eV lower, in the bulk or at the interface, in none of 20 random cases, and on the faces in 4 of 20. None of those tests had a compound wire or SiO2. An added guest in a conducting compound has many forms. This sort missed its lab check, of the sign of a guest's effect on adhesion. With the guest in the lowest form that counted on either face, r²SCAN (in some cases r²SCAN+rVV10) had the right sign in 12 of 13 cases where it lowers a measured adhesion, and in 6 of 11 where it raises one (3 of 11 before we found values on oxides' faces unsound, and stopped counting them). With the guest kept on the wire's face those were 9 of 13 and 9 of 11. Most of the measurements are loose, and a bare face can be far more reactive than a real one."}, {"for": ["coincidence interface of C54 TiSi2(001) with hcp Co(0001)"], "about": "A guest is kept to its named sort of site, in the bulk too, though it may prefer another. In our tests on 6 cases at interfaces, twice the area moved the lowest segregation energy by 0.04 eV on average (8% of the mean size, and at most 0.11 eV), and the change in the work of separation by 0.07 eV on average (8% of the mean size, and at most 0.18 eV). Harder searches on other potentials found a form over 0.05 eV lower, in the bulk or at the interface, in none of 20 random cases, and on the faces in 4 of 20. None of those tests had a compound wire or SiO2. An added guest in a conducting compound has many forms. This sort missed its lab check, of the sign of a guest's effect on adhesion. With the guest in the lowest form that counted on either face, r²SCAN (in some cases r²SCAN+rVV10) had the right sign in 12 of 13 cases where it lowers a measured adhesion, and in 6 of 11 where it raises one (3 of 11 before we found values on oxides' faces unsound, and stopped counting them). With the guest kept on the wire's face those were 9 of 13 and 9 of 11. Most of the measurements are loose, and a bare face can be far more reactive than a real one."}], "members": [{"member": "coincidence interface of C54 TiSi2(001) with two sheets of graphene", "note": "So its faces are metastable, and the value of a guest that disturbs them is unsure by up to about 0.4 eV.", "r²SCAN+rVV10": -0.15, "rev-vdW-DF2": -0.19, "RPBE+D4": -0.32}, {"member": "coincidence interface of C54 TiSi2(001) with Si-terminated 3C-SiC(111)", "note": "In r²SCAN, PBEsol and RPBE, on the faces, the cell without the guest is magnetic, and the guest can change its moments. "}, {"member": "metastable form of the coincidence interface of C54 TiSi2(001) with N-terminated wurtzite AlN(000-1)", "note": "The clean interface is only metastable. In r²SCAN, PBEsol and RPBE, on the faces, the cell without the guest is magnetic, and the guest can change its moments. The clean TiSi2 parts more easily within itself, so this isn't where the joint would break, and its own atoms may also gain by staying on the other face. So its faces are metastable, and the value of a guest that disturbs them is unsure by up to about 0.4 eV. ", "r²SCAN": -0.23, "PBEsol": -0.3, "RPBE": -0.33}, {"member": "coincidence interface of C54 TiSi2(001) with N-terminated wurtzite AlN(000-1)", "note": "In a form that counts on the faces, the pushed Si atom lies 4.7 Å from the guest. So they're nearly two separate defects, which may gain more by parting further than was allowed. In r²SCAN, PBEsol and RPBE, on the faces, the cell without the guest is magnetic, and the guest can change its moments. The clean TiSi2 parts more easily within itself, so this isn't where the joint would break, and its own atoms may also gain by staying on the other face. So its faces are metastable, and the value of a guest that disturbs them is unsure by up to about 1.1 eV. ", "r²SCAN": -0.86, "PBEsol": -0.79, "RPBE": -0.89}, {"member": "metastable form of the coincidence interface of C54 TiSi2(001) with N-terminated TiN(111)", "note": "The clean interface is only metastable. Relaxed again without the guest, the host of the form on the TiSi2 ends in another form, 0.40 eV below the clean parted cell in r²SCAN. The guest's energies there count from that host. If it takes that form only once the guest has gone, they're too high by as much. In r²SCAN and RPBE, on the faces, the cell without the guest is magnetic, which may be an artefact. The clean TiSi2 parts more easily within itself, so this isn't where the joint would break, and its own atoms may also gain by staying on the other face. So its faces are metastable, and the value of a guest that disturbs them is unsure by up to about 1.8 eV.", "r²SCAN": -0.96, "PBEsol": -0.83, "RPBE": -0.99}, {"member": "coincidence interface of C54 TiSi2(001) with Ti-terminated TiN(111)", "note": "In r²SCAN, at the interface, the final single point has forces of up to 0.46 eV/Å, so the form may lie somewhat lower. In r²SCAN, PBEsol and RPBE, at the interface, the cell without the guest is magnetic, which may be an artefact. In r²SCAN, PBEsol and RPBE, on the faces, the cell without the guest is magnetic, and the guest can change its moments. The clean TiSi2 parts more easily within itself, so this isn't where the joint would break, and its own atoms may also gain by staying on the other face.", "r²SCAN": 0.31, "PBEsol": 0.31, "RPBE": 0.21}, {"member": "coincidence interface of C54 TiSi2(001) with bcc Ta(110)", "note": "In its lowest form at the interface the guest has slipped into or just under the first layer of the Ta, and deeper places there may be lower still. The clean TiSi2 parts more easily within itself, so this isn't where the joint would break, and its own atoms may also gain by staying on the other face.", "r²SCAN": 0.19, "PBEsol": 0.11, "RPBE": 0.08}, {"member": "coincidence interface of C54 TiSi2(001) with Ta-terminated WC-type TaN(0001)", "note": "In r²SCAN, at the interface, the cell without the guest is magnetic, which may be an artefact. In r²SCAN, on the faces, the cell without the guest is magnetic, which may be an artefact. The clean TiSi2 parts more easily within itself, so this isn't where the joint would break, and its own atoms may also gain by staying on the other face.", "r²SCAN": -0.11, "PBEsol": -0.03, "RPBE": -0.15}, {"member": "coincidence interface of C54 TiSi2(001) with N-terminated TiN(111)", "note": "Relaxed again without the guest, the host of the form on the TiSi2 ends in another form, 0.11 eV below the clean parted cell in r²SCAN. The guest's energies there count from that host. If it takes that form only once the guest has gone, they're too high by as much. In r²SCAN and RPBE, on the faces, the cell without the guest is magnetic, which may be an artefact. The clean TiSi2 parts more easily within itself, so this isn't where the joint would break, and its own atoms may also gain by staying on the other face. So its faces are metastable, and the value of a guest that disturbs them is unsure by up to about 3.9 eV.", "r²SCAN": -1.29, "PBEsol": -1.18, "RPBE": -1.2}, {"member": "coincidence interface of C54 TiSi2(001) with hcp Co(0001)"}, {"member": "coincidence interface of C54 TiSi2(001) with Ru(0001)", "note": "The clean TiSi2 parts more easily within itself, so this isn't where the joint would break, and its own atoms may also gain by staying on the other face.", "r²SCAN": -0.67, "PBEsol": -0.55, "RPBE": -0.66}, {"member": "coherent interface of C54 TiSi2(001) with O-terminated α-quartz SiO2(0001)", "note": "Relaxed again without the guest, the host of the form on the TiSi2 ends in another form, 0.34 eV below the clean parted cell in r²SCAN. The guest's energies there count from that host. If it takes that form only once the guest has gone, they're too high by as much. In r²SCAN and RPBE, on the faces, the cell without the guest is magnetic, which may be an artefact. The clean TiSi2 parts more easily within itself, so this isn't where the joint would break, and its own atoms may also gain by staying on the other face. So its faces are metastable, and the value of a guest that disturbs them is unsure by up to about 1.6 eV. The bare oxygen-rich face is far more reactive than a real one, and the lowest way of pairing its oxygens wasn't searched for.", "r²SCAN": -1.02, "PBEsol": -1.07, "RPBE": -1.03}]}, {"quantity": "change in the ideal work of separation, in eV for each guest, when the interface is parted into two free faces, with the guest on the face of the other material", "methods_and_checks": [{"for": ["coincidence interface of C54 TiSi2(001) with two sheets of graphene"], "about": "r²SCAN+rVV10 relaxations, from a learned potential's search, with the other methods as single points on those structures, scaled to their own lattices. They're at 0 K, with one guest in a small periodic cell. A guest is kept to its named sort of site, in the bulk too, though it may prefer another. In our tests on 6 cases at interfaces, twice the area moved the lowest segregation energy by 0.04 eV on average (8% of the mean size, and at most 0.11 eV), and the change in the work of separation by 0.07 eV on average (8% of the mean size, and at most 0.18 eV). Harder searches on other potentials found a form over 0.05 eV lower, in the bulk or at the interface, in none of 20 random cases, and on the faces in 4 of 20. None of those tests had a compound wire or SiO2. An added guest in a conducting compound has many forms. This sort missed its lab check, of the sign of a guest's effect on adhesion. With the guest in the lowest form that counted on either face, r²SCAN (in some cases r²SCAN+rVV10) had the right sign in 12 of 13 cases where it lowers a measured adhesion, and in 6 of 11 where it raises one (3 of 11 before we found values on oxides' faces unsound, and stopped counting them). With the guest kept on the wire's face those were 9 of 13 and 9 of 11. Most of the measurements are loose, and a bare face can be far more reactive than a real one."}, {"for": ["coincidence interface of C54 TiSi2(001) with Si-terminated 3C-SiC(111)", "metastable form of the coincidence interface of C54 TiSi2(001) with N-terminated wurtzite AlN(000-1)", "coincidence interface of C54 TiSi2(001) with N-terminated wurtzite AlN(000-1)", "metastable form of the coincidence interface of C54 TiSi2(001) with N-terminated TiN(111)", "coincidence interface of C54 TiSi2(001) with Ti-terminated TiN(111)", "coincidence interface of C54 TiSi2(001) with bcc Ta(110)", "coincidence interface of C54 TiSi2(001) with Ta-terminated WC-type TaN(0001)", "coincidence interface of C54 TiSi2(001) with N-terminated TiN(111)", "coincidence interface of C54 TiSi2(001) with Ru(0001)"], "about": "r²SCAN relaxations, from a learned potential's search, with the other methods as single points on those structures, scaled to their own lattices. They're at 0 K, with one guest in a small periodic cell. A guest is kept to its named sort of site, in the bulk too, though it may prefer another. In our tests on 6 cases at interfaces, twice the area moved the lowest segregation energy by 0.04 eV on average (8% of the mean size, and at most 0.11 eV), and the change in the work of separation by 0.07 eV on average (8% of the mean size, and at most 0.18 eV). Harder searches on other potentials found a form over 0.05 eV lower, in the bulk or at the interface, in none of 20 random cases, and on the faces in 4 of 20. None of those tests had a compound wire or SiO2. An added guest in a conducting compound has many forms. This sort missed its lab check, of the sign of a guest's effect on adhesion. With the guest in the lowest form that counted on either face, r²SCAN (in some cases r²SCAN+rVV10) had the right sign in 12 of 13 cases where it lowers a measured adhesion, and in 6 of 11 where it raises one (3 of 11 before we found values on oxides' faces unsound, and stopped counting them). With the guest kept on the wire's face those were 9 of 13 and 9 of 11. Most of the measurements are loose, and a bare face can be far more reactive than a real one."}, {"for": ["coincidence interface of C54 TiSi2(001) with hcp Co(0001)"], "about": "A guest is kept to its named sort of site, in the bulk too, though it may prefer another. In our tests on 6 cases at interfaces, twice the area moved the lowest segregation energy by 0.04 eV on average (8% of the mean size, and at most 0.11 eV), and the change in the work of separation by 0.07 eV on average (8% of the mean size, and at most 0.18 eV). Harder searches on other potentials found a form over 0.05 eV lower, in the bulk or at the interface, in none of 20 random cases, and on the faces in 4 of 20. None of those tests had a compound wire or SiO2. An added guest in a conducting compound has many forms. This sort missed its lab check, of the sign of a guest's effect on adhesion. With the guest in the lowest form that counted on either face, r²SCAN (in some cases r²SCAN+rVV10) had the right sign in 12 of 13 cases where it lowers a measured adhesion, and in 6 of 11 where it raises one (3 of 11 before we found values on oxides' faces unsound, and stopped counting them). With the guest kept on the wire's face those were 9 of 13 and 9 of 11. Most of the measurements are loose, and a bare face can be far more reactive than a real one."}], "members": [{"member": "coincidence interface of C54 TiSi2(001) with two sheets of graphene", "note": "So its faces are metastable, and the value of a guest that disturbs them is unsure by up to about 0.4 eV.", "r²SCAN+rVV10": 1.69, "rev-vdW-DF2": 1.65, "RPBE+D4": 1.51}, {"member": "coincidence interface of C54 TiSi2(001) with Si-terminated 3C-SiC(111)", "note": "In r²SCAN, PBEsol and RPBE, on the faces, the cell without the guest is magnetic, and the guest can change its moments. ", "r²SCAN": -1.78, "PBEsol": -1.6, "RPBE": -1.76}, {"member": "metastable form of the coincidence interface of C54 TiSi2(001) with N-terminated wurtzite AlN(000-1)", "note": "The clean interface is only metastable. In r²SCAN, PBEsol and RPBE, on the faces, the cell without the guest is magnetic, and the guest can change its moments. The clean TiSi2 parts more easily within itself, so this isn't where the joint would break, and its own atoms may also gain by staying on the other face. So its faces are metastable, and the value of a guest that disturbs them is unsure by up to about 0.4 eV. ", "r²SCAN": -2.07, "PBEsol": -2.12, "RPBE": -2.07}, {"member": "coincidence interface of C54 TiSi2(001) with N-terminated wurtzite AlN(000-1)", "note": "In a form that counts on the faces, the pushed Si atom lies 4.7 Å from the guest. So they're nearly two separate defects, which may gain more by parting further than was allowed. In r²SCAN, PBEsol and RPBE, on the faces, the cell without the guest is magnetic, and the guest can change its moments. The clean TiSi2 parts more easily within itself, so this isn't where the joint would break, and its own atoms may also gain by staying on the other face. So its faces are metastable, and the value of a guest that disturbs them is unsure by up to about 1.1 eV. ", "r²SCAN": -2.22, "PBEsol": -2.22, "RPBE": -2.2}, {"member": "metastable form of the coincidence interface of C54 TiSi2(001) with N-terminated TiN(111)", "note": "The clean interface is only metastable. Relaxed again without the guest, the host of the form on the TiSi2 ends in another form, 0.40 eV below the clean parted cell in r²SCAN. The guest's energies there count from that host. If it takes that form only once the guest has gone, they're too high by as much. In r²SCAN and RPBE, on the faces, the cell without the guest is magnetic, which may be an artefact. The clean TiSi2 parts more easily within itself, so this isn't where the joint would break, and its own atoms may also gain by staying on the other face. So its faces are metastable, and the value of a guest that disturbs them is unsure by up to about 1.8 eV.", "r²SCAN": -1.38, "PBEsol": -1.43, "RPBE": -1.32}, {"member": "coincidence interface of C54 TiSi2(001) with Ti-terminated TiN(111)", "note": "In r²SCAN, at the interface, the final single point has forces of up to 0.46 eV/Å, so the form may lie somewhat lower. In r²SCAN, PBEsol and RPBE, at the interface, the cell without the guest is magnetic, which may be an artefact. In r²SCAN, PBEsol and RPBE, on the faces, the cell without the guest is magnetic, and the guest can change its moments. The clean TiSi2 parts more easily within itself, so this isn't where the joint would break, and its own atoms may also gain by staying on the other face.", "r²SCAN": -0.76, "PBEsol": -0.76, "RPBE": -0.8}, {"member": "coincidence interface of C54 TiSi2(001) with bcc Ta(110)", "note": "In its lowest form at the interface the guest has slipped into or just under the first layer of the Ta, and deeper places there may be lower still. The clean TiSi2 parts more easily within itself, so this isn't where the joint would break, and its own atoms may also gain by staying on the other face.", "r²SCAN": -0.67, "RPBE": -0.65}, {"member": "coincidence interface of C54 TiSi2(001) with Ta-terminated WC-type TaN(0001)", "note": "In r²SCAN, at the interface, the cell without the guest is magnetic, which may be an artefact. In r²SCAN, on the faces, the cell without the guest is magnetic, which may be an artefact. The clean TiSi2 parts more easily within itself, so this isn't where the joint would break, and its own atoms may also gain by staying on the other face.", "r²SCAN": -1.31, "PBEsol": -1.13, "RPBE": -1.2}, {"member": "coincidence interface of C54 TiSi2(001) with N-terminated TiN(111)", "note": "Relaxed again without the guest, the host of the form on the TiSi2 ends in another form, 0.11 eV below the clean parted cell in r²SCAN. The guest's energies there count from that host. If it takes that form only once the guest has gone, they're too high by as much. In r²SCAN and RPBE, on the faces, the cell without the guest is magnetic, which may be an artefact. The clean TiSi2 parts more easily within itself, so this isn't where the joint would break, and its own atoms may also gain by staying on the other face. So its faces are metastable, and the value of a guest that disturbs them is unsure by up to about 3.9 eV.", "r²SCAN": -1.67, "PBEsol": -1.7, "RPBE": -1.55}, {"member": "coincidence interface of C54 TiSi2(001) with hcp Co(0001)"}, {"member": "coincidence interface of C54 TiSi2(001) with Ru(0001)", "note": "The clean TiSi2 parts more easily within itself, so this isn't where the joint would break, and its own atoms may also gain by staying on the other face.", "r²SCAN": -1.08, "PBEsol": -1.04, "RPBE": -1.01}]}]}